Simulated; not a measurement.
{"formula": "Ba2Au4ZnGe3", "space_group": "P-4m2", "property": "Mössbauer parameters", "of": {"nucleus": "197Au"}, "method": {"name": "r²SCAN", "program": "dft", "known_error": "Those of linear gold(I) were 11 to 38% too small, and those of square-planar gold(III) up to 1.9 mm/s off, most of all where the measured one is near zero."}, "notes": ["Spin–orbit coupling is left out, which can move the gradients at and beside Au. In our tests it moved some heavy elements' by next to nothing, and Bi's in Bi₂Se₃ by over half.", "The line was fitted to shifts from −1.47 to +2.45 mm/s, so one outside that range may be further off."], "caution": "Some of these results are doubtful; see the notes after them.", "values": {"sites": {"Au1": {"isomer_shift_mm_per_s": null, "quadrupole_splitting_mm_per_s": 0.09, "Vzz_1e21_V_per_m2": 0.84, "asymmetry": 0, "Vzz_axis": "along c"}, "Au2": {"isomer_shift_mm_per_s": null, "quadrupole_splitting_mm_per_s": 0.04, "Vzz_1e21_V_per_m2": 0.37, "asymmetry": 0, "Vzz_axis": "along c"}, "Au3": {"isomer_shift_mm_per_s": null, "quadrupole_splitting_mm_per_s": 2.07, "Vzz_1e21_V_per_m2": 19.1, "asymmetry": 0.38, "Vzz_axis": "at right angles to c"}}}, "structure": {"cell": {"a": 4.635, "c": 10.523}, "sites": [["Ba", "2g", 0, 0.5, 0.2496], ["Au", "1a", 0, 0, 0], ["Au", "1b", 0.5, 0.5, 0], ["Au", "2g", 0, 0.5, 0.6196], ["Zn", "1c", 0.5, 0.5, 0.5], ["Ge", "1d", 0, 0, 0.5], ["Ge", "2g", 0, 0.5, 0.873]], "relaxed_in": "r²SCAN", "starting_structure": "a calculated one from the Alexandria database"}, "ground_state": {"method": "r²SCAN", "program": "dft", "energy_above_hull_meV_per_atom": 13, "magnetic_order": "none"}, "notes_on_the_results": {"notes": ["The parameters are for atoms at rest. Velocities are for the γ ray of 77.3 keV. The splitting has the sign of eQVzz, for the ground level's tabulated quadrupole moment Q of +547 mb (Stone, IAEA, INDC(NDS)-0833, 2021). A site's number counts its element's sites in the structure's order.", "At Au1 the isomer shift comes out as +2.71 mm/s.", "At Au1, a coarser mesh of k-points changes the quadrupole splitting by 0.02 mm/s.", "At Au2 the isomer shift comes out as +2.66 mm/s.", "At Au3 the isomer shift comes out as +4.35 mm/s.", "By Löwdin's projections in the DFT code, Au1's d orbitals hold 9.61 electrons, and dxy + dx²−y² − (dxz + dyz)/2 − dz² is +0.01, with z along the axis of Vzz; Au2's d orbitals hold 9.61 electrons, and dxy + dx²−y² − (dxz + dyz)/2 − dz² is +0.01, with z along the axis of Vzz; Au3's d orbitals hold 9.62 electrons, and dxy + dx²−y² − (dxz + dyz)/2 − dz² is −0.03, with z along the axis of Vzz. These counts move charge from anions to cations, so they compare only between sites with like neighbours, and to about 0.03 electron. A positive imbalance makes Vzz more positive, but uneven p orbitals, which aren't counted, often outweigh it.", "The isomer shift is against a source in Pt, from the density at the nucleus by a straight line that is fitted to the measured shifts of 12 sites. It misses those by nearly a fifth of their range, so the shift isn't given as a value."]}, "run_times": {"this_property": ["r²SCAN single point with electric field gradients (10 atoms, 1,800 k-points): 1.7 min on 4 vCPUs (Intel Xeon).", "r²SCAN single point with electric field gradients on a coarser k-mesh as a check (10 atoms, 784 k-points): 37 s on 4 vCPUs (Intel Xeon).", "r²SCAN single point (10 atoms, 384 k-points): 47 s on 4 vCPUs (AMD EPYC).", "Together these used 12 vCPU-minutes."]}}